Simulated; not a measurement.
{"formula": "Ba2Ge2Te5", "space_group": "Pna2_1", "property": "electric field gradients and quadrupole couplings", "method": {"name": "r²SCAN+rVV10", "program": "dft", "known_error": "In our tests on 74 crystals, 83 quadrupole couplings of various elements lay typically 10% from the measured ones, and within 25% four times in five, though small ones can be far off."}, "notes": ["The gradients are for atoms at rest. Vzz is the tensor's principal value of largest size. A coupling is the size of eQVzz/h, for the isotope's tabulated quadrupole moment Q (Stone, IAEA, INDC(NDS)-0833, 2021). A site's number counts its element's sites in the structure's order.", "Spin–orbit coupling is left out, which can move the gradients at and beside Te. In our tests it moved some heavy elements' by next to nothing, and Bi's in Bi₂Se₃ by over half.", "The remaining notes are on the crystal's structure and ground state.", "Without spin–orbit coupling, a narrow gap in r²SCAN+rVV10 of a compound of Sb, Te, Hg or Tl can be too wide as well as too narrow."], "structure": {"cell": {"a": 13.426, "b": 9.211, "c": 9.993}, "sites": [["Ba", "4a", 0.1658, 0.1044, 0], ["Ba", "4a", 0.181, 0.0613, 0.4829], ["Ge", "4a", 0.0223, 0.3213, 0.6901], ["Ge", "4a", 0.0634, 0.5246, 0.3563], ["Te", "4a", 0.0044, 0.9545, 0.2382], ["Te", "4a", 0.0551, 0.6774, 0.9483], ["Te", "4a", 0.0811, 0.7013, 0.5549], ["Te", "4a", 0.2116, 0.3766, 0.2624], ["Te", "4a", 0.2151, 0.3441, 0.7178]], "relaxed_in": "r²SCAN+rVV10", "starting_structure": "a calculated one from the Materials Project"}, "values": {"sites": {"Ba1": {"Vzz_1e21_V_per_m2": 4.81, "asymmetry": 0.09, "Vzz_axis": "at 76° to its shortest bond (to Te)", "isotope": "137Ba", "quadrupole_coupling_size_MHz": 27.4, "highest_NQR_line_MHz": 13.7}, "Ba2": {"Vzz_1e21_V_per_m2": 4.6, "asymmetry": 0.33, "Vzz_axis": "at 72° to its shortest bond (to Te)", "isotope": "137Ba", "quadrupole_coupling_size_MHz": 26.2, "highest_NQR_line_MHz": 13.4}, "Ge1": {"Vzz_1e21_V_per_m2": -4.95, "asymmetry": 0.77, "isotope": "73Ge", "quadrupole_coupling_size_MHz": 23.5, "highest_NQR_line_MHz": 3.72}, "Ge2": {"Vzz_1e21_V_per_m2": 5.27, "asymmetry": 0.18, "isotope": "73Ge", "quadrupole_coupling_size_MHz": 25.0, "highest_NQR_line_MHz": 4.15}, "Te1": {"Vzz_1e21_V_per_m2": 50.7, "asymmetry": 0.07}, "Te2": {"Vzz_1e21_V_per_m2": -52.6, "asymmetry": 0.41}, "Te3": {"Vzz_1e21_V_per_m2": 58.1, "asymmetry": 0.16}, "Te4": {"Vzz_1e21_V_per_m2": 58.0, "asymmetry": 0.09}, "Te5": {"Vzz_1e21_V_per_m2": 57.9, "asymmetry": 0.23}}}, "ground_state": {"method": "r²SCAN+rVV10", "program": "dft", "energy_above_hull_meV_per_atom": 0, "magnetic_order": "none"}, "run_times": {"this_property": ["r²SCAN+rVV10 single point with electric field gradients (36 atoms, 36 k-points): 61 s on 16 vCPUs (AMD EPYC)."]}}